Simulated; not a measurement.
{"formula": "Ag2SO3", "space_group": "P2_1/c", "property": "point defect", "of": {"defect": "Na on Ag's site", "site": ["Ag", "4e", 0.069, 0.0217, 0.2027]}, "method": {"name": "r²SCAN supercell at one k-point, searched from several starting structures in PBEsol, corrected for its size, and set against HSE06's band edges", "program": "VASP 6.6.1, with our DFT code for the band edges and the permittivity, and pydefect 0.10.1 for the correction"}, "notes": ["The remaining notes are on the crystal's structure and ground state.", "r²SCAN puts Cu's and Ag's filled d levels too high, so such a compound's gap is typically 0.8 to 1.5 eV too narrow, and can close."], "caution": "Some of these results are doubtful; see the notes after them.", "structure": {"cell": {"a": 4.603, "b": 8.01, "c": 10.276, "beta": 111.88}, "sites": [["Ag", "4e", 0.069, 0.0217, 0.2027], ["Ag", "4e", 0.3652, 0.1129, 0.5641], ["S", "4e", 0.313, 0.7076, 0.6201], ["O", "4e", 0.1644, 0.6238, 0.1281], ["O", "4e", 0.3086, 0.6944, 0.4721], ["O", "4e", 0.3462, 0.2196, 0.784]], "relaxed_in": "r²SCAN", "starting_structure": "a measured one from the Crystallography Open Database"}, "values": {"host_band_gap_eV": 3.51, "stable_charges": [0, -2], "transition_levels": [{"charges": "0/-2", "above_valence_band_eV": 2.94, "below_conduction_band_eV": 0.57}], "formation_energy_with_fermi_level_at_valence_band_top_eV": {"0": 0.74, "-2": 6.62}, "formation_energy_with_fermi_level_in_mid_gap_eV": 0.74, "growth_for_these_energies": {"favours_the_defect": "most", "chemical_potentials_from_elements_at_0_K_eV": {"Na": -3.88, "Ag": -0.22}, "in_equilibrium_with": ["the phases into which the crystal would decompose, in its place", "solid Ag₂S₂O₇ from the Materials Project", "solid Na₂S₂O₇ from the Materials Project"]}}, "ground_state": {"method": "r²SCAN", "program": "our DFT code", "energy_above_hull_meV_per_atom": 97, "magnetic_order": "none"}, "notes_on_the_results": {"notes": ["Charges from +2 to −2 were calculated, in a supercell of 96 atoms whose images lie 12.2 Å apart. There, at one mean-value k-point, away from Γ, VASP relaxed 17 defect structures with PBEsol, and then, with r²SCAN, the best at each charge that the defect held. A relaxation stops, often at its first step in the second functional, once it is predicted to gain under 4 meV more in the first or 8 meV in the second, and that gain is counted. One that runs out of steps may have up to 50 meV left. The size correction (after Kumagai and Oba) uses a static permittivity of 8.4 to 11.1 by axis. Of two sites it is on the one that is lowest at a charge of 0, by 0.18 eV in PBEsol. Its other charges were started only there, and on another site its levels may differ.", "Aligned by the mean electrostatic potential, HSE06's valence-band top lies 0.67 eV below r²SCAN's, and its conduction-band bottom 0.31 eV above r²SCAN's, whose gap is 2.54 eV with the supercell's settings. Unless it is said below, a deep level stays put while those edges move, so its depth changes by that edge's shift.", "The level (0/−2) takes more than one electron at once (negative U), and there the charge −1 lies 0.12 eV higher.", "At a charge of 0, it has 4 O at 2.26 to 2.42 Å, where Ag had 4 O at 2.41 to 2.76 Å and 1 S at 2.46 Å (of which 1 S is now 2.87 Å away), and lies 0.5 Å off the site. At a charge of −2, it has 4 O at 2.26 to 2.32 Å, where Ag had 4 O at 2.41 to 2.76 Å and 1 S at 2.46 Å (of which 1 S is now 2.98 Å away), and lies 0.5 Å off the site. At a charge of +1 the defect has the localised hole. 49% of its orbital is on one Ag, with 9% on one S nearby. The Ag's 3 bonds to O, of 2.40 to 2.50 Å, change by between −0.21 and +0.09 Å. The Ag moves 0.33 Å relative to those neighbours.", "These energies put the crystal 97 meV per atom above its competing phases of other formulas, so it is taken as level with them, which narrows the chemical potentials' range or fixes them.", "At a charge of −2 the defect can capture a hole from the valence-band top, which frees 2.82 eV. Its luminescence isn't settled, since its level (−1/−2) turns on whether one of its orbitals moves with a band edge, which is in doubt, so these numbers are only for information. The atoms then move, by 7.3 amu^½ Å in mass-weighted distance, and give 0.57 eV to phonons, so the emission peaks at 2.25 eV. Of that relaxation, 0.14 eV is the correction for the cell's size, mostly for the ions' polarisation beyond it. The motion and its forces are only those within the cell. By the forces that set off that motion, the phonons' mean energy is 29 meV, and so the Huang–Rhys factor is 19. That makes the band 0.31 eV wide at half its height in the cold, and 0.43 eV at 300 K. The two states' parabolas cross 2.2 eV up, which is the classical barrier to capture without light. Any error in HSE06's gap passes into these energies. This capture is at the level (−1/−2), 2.82 eV above the valence-band top and 0.69 eV below the conduction-band bottom. That isn't among the levels above, since the state at a charge of −1 misses being stable by 0.12 eV where it comes nearest. In that state, with one unpaired electron and 48% of the atoms' spin on four Ag, it has 4 O at 2.26 to 2.38 Å, where Ag had 4 O at 2.41 to 2.76 Å and 1 S at 2.46 Å (of which 1 S is now 2.93 Å away), and lies 0.5 Å off the site.", "A hole traps itself beside it by 0.23 eV, and in the perfect crystal by perhaps 0.26 eV, so the defect hardly binds it, and the energy and levels at a charge of +1 aren't counted.", "These numbers aren't settled, and are only for information. With the Fermi level at the valence-band top, the formation energy came out at 0.51 eV at a charge of +1 and 3.80 eV at −1. A localised carrier's energy is from an orbital of the distorted cell without it, and moves with its band edge from r²SCAN to HSE06. Counted from the valence-band top, the runs put the level (+1/0) at 0.23 eV.", "O₂ is taken as no richer than at 1000 K and 1 bar, and all else is at 0 K. With the Fermi level less than 0.20 eV below the conduction-band bottom its energy is below zero, so it would form until it had pushed the Fermi level back. No growth is in equilibrium with so unstable a crystal. Its own atoms' chemical potentials are on average 0.10 eV higher than those that are used, and one element's may be many times that, which would shift the formation energies, but not the levels.", "By this method, the last electron at a charge of −2 is bound hardly more deeply, if at all, than one that traps itself in the perfect crystal, which gains perhaps 0.56 eV with its self-interaction avoided. So it may belong or pass to the host, and that charge may not be stable. An electron that might trap itself beside it wasn't sought. This Na has its usual valence at a charge of 0, so at −2 the last electrons may be trapped on the host's atoms beside it. Only the nearest neighbours are listed, so longer bonds may be left out. HSE06 often makes so wide a gap too narrow, by a few tenths of an eV or, in the widest, by over 2 eV, so levels may lie further from one edge or both than is given, and one just inside the true gap may be missed. The edges' error also passes into the formation energies of charged states, and of those with a shallow or localised carrier."], "on_the_method": {"known_error": "This sort of defect wasn't checked systematically, but donors' levels deeper than 0.1 eV were 0.4 eV from measured ones on average, and anion vacancies' 0.6 eV; formation energies were 0.5 eV off for Schottky and Frenkel pairs, nearly all in halides, and a like calculation of neutral oxygen vacancies was 0.8 eV off."}}, "run_times": {"this_property": ["Our DFT code, r²SCAN single point (24 atoms, 36 k-points): 14 s on 4 vCPUs (AMD EPYC).", "Our DFT code, HSE06 single point with band energies (24 atoms, 45 k-points, bands at 3 k-points): 5.0 min on 16 vCPUs (AMD EPYC).", "Our DFT code, r²SCAN single point with band energies (24 atoms, 64 k-points, bands at 4 k-points): 10 s on 16 vCPUs (AMD EPYC).", "Our DFT code, r²SCAN DFPT Γ-point phonons, permittivity and Born charges with their ground state (24 atoms, 54 k-points, further k-points of its own for the field's response): 6 s on one H100 GPU.", "pydefect, finite-size charge corrections, 19 runs: 2 to 4 s each on 4 vCPUs, summing to 53 s.", "Its runs, timed or not, include those on the perfect crystal, and any on an element, but not those behind its hull of competing phases."]}}